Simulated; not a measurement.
{"formula": "Ba2InSbO6", "space_group": "Fm-3m", "property": "surface energy and band edges", "of": {"face": "(1 0 0)", "terminations": ["O, with 2 Ba at 0.08 Å beneath it as cut", "InSbO4, with O at 1.99 Å beneath it as cut"]}, "method": {"name": "r²SCAN on a slab, with HSE06 for the band edges that are marked so", "program": "dft", "known_error": "In our tests on ten faces, ionisation energies were on average 0.4 eV off in HSE06 and 0.8 in r²SCAN, and up to 1.1 and 1.7 too low (MgO), and seven faces' affinities 0.3 and 0.4 eV off on average, and up to 0.9 and 1.2; the surface energy is untested."}, "notes": ["The band edges are the crystal's own, and leave out the face's states in the gap, which either side may hold.", "The cut breaks 23.3 Ba–O (2.93 Å), 2.9 In–O (2.16 Å) and 2.9 Sb–O (1.99 Å) bonds per nm², for the two new faces together.", "The slab's two sides differ, so its energy and stress are their means, and any pair of numbers is in the order of the terminations.", "The slab is bare and stoichiometric. A learned potential (PET-OMat) chose its cut and starting positions, from which r²SCAN relaxed it, with its middle held. A reconstruction may have been missed.", "The values leave out spin–orbit coupling.", "The remaining notes are on the crystal's structure and ground state.", "The gap of an oxide of Zn, Cd, In or tetravalent Sn in r²SCAN is often half the real one."], "values": {"mean_surface_energy_J_per_m2": 1.19, "ionisation_energy_eV": [4.15, 6.04], "electron_affinity_eV": [2.49, 4.38], "ionisation_energy_hse06_eV": [4.92, 6.64], "electron_affinity_hse06_eV": [2.3, 4.02], "filled_surface_states_above_valence_top_eV": 0.41, "empty_surface_states_below_conduction_bottom_eV": 0.66, "mean_tensile_surface_stress_averaged_over_directions_N_per_m": 1.9, "outer_atoms_move_out_from_slab_middle_A": [{"O": -0.01}, {"In": 0.0, "Sb": -0.1, "O": -0.04}]}, "structure": {"cell": {"a": 8.291}, "sites": [["Ba", "8c", 0.25, 0.25, 0.25], ["In", "4a", 0, 0, 0], ["Sb", "4b", 0.5, 0.5, 0.5], ["O", "24e", 0.26, 0, 0]], "relaxed_in": "r²SCAN", "starting_structure": "a calculated one from the Materials Cloud three-dimensional crystals database, as copied in the data set Massive Atomic Diversity", "slab": {"atoms": 50, "thickness_A": 20.7, "surface_cell": {"a": 5.86, "b": 5.86, "gamma": 90.0}}}, "ground_state": {"method": "r²SCAN", "program": "dft", "energy_above_hull_meV_per_atom": 0, "magnetic_order": "none"}, "run_times": {"this_property": ["The learned potential PET-OMat, first guess at the structure, which DFT may not use (10 atoms): 7 s on 4 vCPUs (Intel Xeon).", "The learned potential PET-OMat, screening and relaxations of candidate slabs, 3 runs (at most 128 atoms): from 72 s (1 face) to 3.7 min (8 faces) on 16 vCPUs (AMD EPYC), summing to 6.9 min.", "r²SCAN single point, 11 runs: from 12 s (10 atoms, 96 k-points) to 77 s (10 atoms, 1,400 k-points) on 4 vCPUs (AMD EPYC), summing to 6.5 min.", "r²SCAN single point, 5 runs (cell with vacuum): from 19 s (50 atoms, 25 k-points) to 80 s (50 atoms, 100 k-points) on 16 vCPUs (AMD EPYC), summing to 2.9 min.", "r²SCAN relaxation in a fixed cell, 5 runs (cell with vacuum): from 13 s (30 atoms, 9 k-points, 5 steps) to 56 s (60 atoms, 6 k-points, 11 steps) on 16 vCPUs (AMD EPYC), summing to 2.5 min.", "r²SCAN single point with band energies, 2 runs (cell with vacuum): 42 s (50 atoms, 25 k-points, bands at 17 k-points) and 61 s (60 atoms, 12 k-points, bands at 22 k-points) on 16 vCPUs (AMD EPYC).", "r²SCAN single point with band energies (10 atoms, 4×4×4 k-mesh, bands at 1 k-point): 8 s on 4 vCPUs (AMD EPYC).", "HSE06 single point (10 atoms, 4×4×4 k-mesh): 10 s on 16 vCPUs (Intel Xeon).", "HSE06 single point, 2 runs (cell with vacuum): 2.5 min (30 atoms, 9 k-points) and 9.0 min (40 atoms, 6 k-points) on 16 vCPUs (AMD EPYC).", "Together these used 7.3 vCPU-hours.", "These runs were for 4 cuts of its faces together."]}}